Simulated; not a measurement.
{"formula": "Ho2CuB4O10", "space_group": "P2_1/c", "property": "band gap", "method": {"name": "HSE06, without phonons or spin–orbit coupling", "program": "our DFT code", "known_error": "In our tests on nine magnetic oxides of copper, HSE06's gap was always wider than the measured one, by 1.4 eV on average."}, "notes": ["The least direct gap is taken within one spin.", "Real 4f levels can lie within the gap, and absorb light below it.", "Excitations within a partly filled d shell can absorb light far below this gap.", "Coordinates of k are in the reciprocal axes of the conventional cell.", "The remaining notes are on the crystal's structure and ground state.", "Ho is calculated as trivalent, with its 4f electrons held in the core, so their moment and levels are left out. Its PAW file is pslibrary's, regenerated with an added f projector that was set by agreement with VASP.", "r²SCAN can choose the wrong magnetic order, or give one to a crystal that really has none."], "caution": "The crystal's structure or ground state is in some doubt; see the notes after the results.", "values": {"band_gap_eV": 3.83, "gap_type": "indirect", "valence_top_at": "Γ", "conduction_bottom_at": "zone-boundary point k = (0.5, 0, 0)", "least_direct_gap_eV": 3.93, "least_direct_gap_at": "Γ", "sizes_of_the_largest_moments_within_atomic_spheres_μB": {"Cu": 0.75}}, "structure": {"cell": {"a": 4.548, "b": 7.222, "c": 9.293, "beta": 90.47}, "sites": [["Ho", "4e", 0.0029, 0.1042, 0.6658], ["Cu", "2a", 0, 0, 0], ["B", "4e", 0.4625, 0.7322, 0.0812], ["B", "4e", 0.4702, 0.0982, 0.1613], ["O", "4e", 0.2151, 0.5897, 0.3355], ["O", "4e", 0.2317, 0.6107, 0.0422], ["O", "4e", 0.3222, 0.5878, 0.6378], ["O", "4e", 0.3401, 0.166, 0.2994], ["O", "4e", 0.3549, 0.2209, 0.046]], "relaxed_in": "r²SCAN", "starting_structure": "a measured one from the Crystallography Open Database"}, "ground_state": {"method": "r²SCAN", "program": "our DFT code", "energy_above_hull_meV_per_atom": 1, "band_gap_eV": 1.37, "magnetic_order_without_4f_moments": "ferromagnetic", "kind_of_order_is_decided_in_this_method": false}, "notes_on_the_results": {"notes": ["Both edges belong to the minority spin.", "The remaining notes are on the crystal's structure and ground state.", "The magnetic order is undecided, since the lowest states are too close to rank with confidence."]}, "run_times": {"this_property": ["Our DFT code, HSE06 single point with band energies (34 atoms, 30 k-points, bands at 7 k-points, spin-polarised): 11 min on 16 vCPUs (AMD EPYC)."]}}